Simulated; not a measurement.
{"formula": "C12H17NO3", "space_group": "P-1", "property": "relaxed structure and formation energy", "method": {"name": "r²SCAN+rVV10", "program": "dft", "known_error": "On molecular and organic crystals with hydrogen in our tests, none with a Hubbard U, it put 14 formation energies 0.1 eV per atom below their measured enthalpies, and made volumes 5% too small, on average. Its competing phases and elements may have used any of our builds. Put on one zero, their energies agreed within 0.13 meV per atom in nine of ten, but about one magnetic run in fifty ended in another state."}, "notes": ["DFT took every step of the relaxation. No distortion of lower symmetry was looked for, except any that an order of spins or orbitals brings, so the crystal may be unstable against one.", "The hull is built from a list of measured and predicted phases of these elements, in the same method. Most of those were relaxed by a learned potential and then loosely by DFT, which in a few left the potential's cell as it was.", "The formation energy leaves out zero-point energy, which matters with so much hydrogen.", "The cohesive energy is relative to free atoms, and not to free molecules.", "An organic compound can lie far above the hull and still keep, since its bonds change only over high barriers.", "The groups are judged by their atoms' distances, and leave out bonds to metals.", "A label such as C1 counts that element's sites, in the structure's order.", "The formation energy is relative to graphite, H₂ molecules, O₂ molecules and N₂ molecules.", "Our list of phases has no other structure of this formula, so none was compared.", "In a crystal of molecules, the gap in r²SCAN+rVV10 was typically 35 to 45% narrower than by G₀W₀ in our tests."], "values": {"formation_energy_eV_per_atom": -0.226, "energy_above_hull_meV_per_atom": 190, "cohesive_energy_eV_per_atom": 4.64, "band_gap_eV": 4.03, "gap_is_direct": false, "least_direct_gap_eV": 4.06, "density_g_per_cm3": 1.29, "volume_Å3_per_atom": 8.7, "magnetic_order": "none", "covalent_groups_of_non_metals_per_formula_unit": {"C12H17NO3": 1}, "dimensions_of_bonding": 0, "is_polar": false, "nearest_neighbours_Å": {"H–O": 0.99, "C–H": 1.08, "C–O": 1.21, "C–C": 1.39, "O–N": 1.45}, "neighbours": {"C1": "3 C (1 at 1.39, 1 at 1.41 and 1 at 1.50 Å)", "C2, C4, C5 and C8": "1 H at 1.08 Å and 2 C at 1.39 Å (C–C–C 119 to 121°)", "C3, C10 and C12": "3 H at 1.09 Å and 1 C at 1.49 to 1.53 Å", "C6": "2 H at 1.09 Å (109° apart), 1 N at 1.47 Å and 1 C at 1.50 Å (N–C–C 108°)", "C7": "1 O at 1.35 Å and 2 C at 1.39 and 1.41 Å", "C9": "1 H at 1.10 Å, 1 N at 1.48 Å and 2 C at 1.52 and 1.53 Å", "C11": "2 O at 1.21 and 1.36 Å and 1 C at 1.49 Å", "H1, H2, H3, H4, H5, H6, H7, H8, H9, H10, H11, H12, H13, H14, H16 and H17": "1 C at 1.08 to 1.10 Å", "H15": "1 O at 0.99 Å, facing 1 N at 1.85 Å (O–H···N 142°)", "O1": "1 C at 1.21 Å", "O2": "1 H at 0.99 Å and 1 C at 1.35 Å", "O3": "1 C at 1.36 Å and 1 N at 1.45 Å (C–O–N 112°)", "N": "1 O at 1.45 Å and 2 C at 1.47 and 1.48 Å"}, "lowest_mixture_of_other_formulas": [{"formula": "CH4", "space_group": "I-43m", "share_of_atoms": 0.303, "formation_energy_eV_per_atom": -0.258, "structure_is_from": "the Materials Project"}, {"formula": "C", "share_of_atoms": 0.303}, {"formula": "NH3·H2O", "space_group": "Pbca", "share_of_atoms": 0.212, "formation_energy_eV_per_atom": -0.675}, {"formula": "H2O", "space_group": "R-3", "share_of_atoms": 0.182, "formation_energy_eV_per_atom": -1.067, "structure_is_from": "the Materials Project"}], "energy_above_that_mixture_meV_per_atom": 190}, "structure": {"cell": {"a": 6.81, "b": 9.181, "c": 9.68, "alpha": 78.93, "beta": 89.15, "gamma": 75.39}, "sites": [["C", "2i", 0.0633, 0.1395, 0.2889], ["C", "2i", 0.093, 0.5519, 0.8344], ["C", "2i", 0.0914, 0.7924, 0.1501], ["C", "2i", 0.1156, 0.3877, 0.1833], ["C", "2i", 0.1449, 0.799, 0.733], ["C", "2i", 0.1506, 0.9762, 0.3613], ["C", "2i", 0.1946, 0.2344, 0.2459], ["C", "2i", 0.2245, 0.645, 0.7931], ["C", "2i", 0.257, 0.8787, 0.1418], ["C", "2i", 0.2915, 0.3997, 0.5099], ["C", "2i", 0.3923, 0.2437, 0.5913], ["C", "2i", 0.4453, 0.8011, 0.0719], ["H", "2i", 0.0538, 0.1401, 0.8204], ["H", "2i", 0.0337, 0.9124, 0.3799], ["H", "2i", 0.0702, 0.7638, 0.0477], ["H", "2i", 0.1518, 0.4321, 0.8826], ["H", "2i", 0.1443, 0.3986, 0.4691], ["H", "2i", 0.1973, 0.9953, 0.0811], ["H", "2i", 0.1346, 0.6855, 0.2278], ["H", "2i", 0.2199, 0.4582, 0.1492], ["H", "2i", 0.2202, 0.9749, 0.4629], ["H", "2i", 0.246, 0.8727, 0.7018], ["H", "2i", 0.3854, 0.4321, 0.4228], ["H", "2i", 0.3875, 0.6003, 0.8087], ["H", "2i", 0.2739, 0.4843, 0.5776], ["H", "2i", 0.4121, 0.8065, 0.9611], ["H", "2i", 0.4322, 0.068, 0.2824], ["H", "2i", 0.5017, 0.3197, 0.8778], ["H", "2i", 0.432, 0.1432, 0.9206], ["O", "2i", 0.3199, 0.1346, 0.6156], ["O", "2i", 0.3982, 0.1816, 0.2669], ["O", "2i", 0.4184, 0.7588, 0.3636], ["N", "2i", 0.3175, 0.9063, 0.2784]], "relaxed_in": "r²SCAN+rVV10", "before_relaxation": {"source": "a measured one from the Crystallography Open Database", "space_group": "P-1", "cell": {"a": 6.93, "b": 9.597, "c": 10.169, "alpha": 80.1, "beta": 89.94, "gamma": 73.22}, "sites": [["C", "2i", 0.0698, 0.1388, 0.2865], ["C", "2i", 0.0916, 0.5667, 0.8344], ["C", "2i", 0.1066, 0.7752, 0.1702], ["C", "2i", 0.1119, 0.3698, 0.1823], ["C", "2i", 0.1375, 0.7981, 0.7311], ["C", "2i", 0.157, 0.9822, 0.3542], ["C", "2i", 0.1949, 0.2272, 0.2411], ["C", "2i", 0.2174, 0.6511, 0.7901], ["C", "2i", 0.2455, 0.872, 0.15], ["C", "2i", 0.284, 0.3836, 0.5188], ["C", "2i", 0.394, 0.2334, 0.5986], ["C", "2i", 0.43, 0.8055, 0.0751], ["H", "2i", 0.009, 0.175, 0.786], ["H", "2i", 0.057, 0.933, 0.365], ["H", "2i", 0.063, 0.764, 0.085], ["H", "2i", 0.147, 0.468, 0.873], ["H", "2i", 0.159, 0.421, 0.556], ["H", "2i", 0.168, 0.959, 0.099], ["H", "2i", 0.171, 0.682, 0.222], ["H", "2i", 0.198, 0.428, 0.149], ["H", "2i", 0.215, 0.981, 0.44], ["H", "2i", 0.224, 0.856, 0.7], ["H", "2i", 0.259, 0.371, 0.428], ["H", "2i", 0.36, 0.608, 0.801], ["H", "2i", 0.363, 0.448, 0.516], ["H", "2i", 0.39, 0.783, 0.996], ["H", "2i", 0.434, 0.073, 0.3], ["H", "2i", 0.489, 0.286, 0.869], ["H", "2i", 0.491, 0.129, 0.939], ["O", "2i", 0.3341, 0.1273, 0.6164], ["O", "2i", 0.3983, 0.1726, 0.2564], ["O", "2i", 0.4229, 0.7664, 0.3579], ["N", "2i", 0.3163, 0.9057, 0.2753]]}}, "measured": ["The calculation began from the structure of COD 2005328 (Hussain and Ul-Haque, Acta Crystallographica C, 1996, doi:10.1107/S0108270196003332)."], "notes_on_the_results": {"notes": ["Its volume ends 10% smaller than in the measured structure from which it began. The calculation leaves out thermal and zero-point expansion.", "The strongest bonds, judged by their lengths, form separate C₁₂H₁₇O₃N groups, and the shortest contact between those is H–H at 2.29 Å. Between atoms other than H it is C–O at 3.16 Å.", "No moments survive from a start with parallel spins.", "The band gap is indirect, from the zone-boundary point k = (0.5, 0.5, 0) to a point near k = (0.24, 0.44, −0.03). At their nearest, the two edges' k-points lie 0.24 Å⁻¹ apart. The least direct gap lies at a point near k = (0.39, 0.42, −0.07). Here k is in the reciprocal axes of the conventional cell."]}, "run_times": {"relaxation_and_ground_state": ["The learned potential PET-MAD, first guess at the structure, which DFT may not use (66 atoms): 71 s on 4 vCPUs (AMD EPYC).", "r²SCAN+rVV10 single point, 2 runs (66 atoms, spin-polarised): 20 s (16 k-points) and 22 s (18 k-points) on 16 vCPUs (Intel Xeon).", "r²SCAN+rVV10 relaxation, 7 runs (66 atoms): from 9 s (12 k-points, 2 steps) to 75 s (24 k-points, 11 steps) on 16 vCPUs (Intel Xeon), summing to 4.5 min.", "r²SCAN+rVV10 single point with band energies, 3 runs (66 atoms, 24 k-points): from 16 s (bands at 15 k-points) to 46 s (bands at 40 k-points) on 16 vCPUs (Intel Xeon), summing to 89 s.", "Together these used 1.9 vCPU-hours."]}}